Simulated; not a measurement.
{"formula": "Sc12Co6Si", "space_group": "Im-3", "property": "magnetic moments under pressure", "method": {"name": "r²SCAN, from cells of slightly less and more volume with the shape and atoms relaxed, at 0 K", "program": "dft", "known_error": "In our tests of r²SCAN on three strongly magnetic metals, the net moment's fall with pressure was within 12% of the measured one in two of them, but three times too small in YFe₂, and in 29 crystals whose d ln m/d ln V was 1 or more, another meta-GGA found no magnetic order in half, and typically differed by a factor of two in the rest."}, "notes": ["The remaining notes are on the crystal's structure and ground state.", "r²SCAN puts the magnetic metals Cr, Fe and Co too low in energy beside many of their compounds, so one that has been made can seem unstable, most of all where that element is among its competing phases.", "r²SCAN can give a metal moments that are too large, or that the real one lacks, and can choose the wrong order."], "structure": {"cell": {"a": 8.899}, "sites": [["Sc", "24g", 0, 0.1965, 0.2933], ["Co", "12e", 0.1198, 0, 0.5], ["Si", "2a", 0, 0, 0]], "relaxed_in": "r²SCAN", "starting_structure": "a calculated one from the Alexandria database"}, "values": {"log_moment_slope_with_log_volume": 4.64, "hydrostatic_bulk_modulus_GPa": 79.9}, "ground_state": {"method": "r²SCAN", "program": "dft", "energy_above_hull_meV_per_atom": 68, "magnetic_order": "ferrimagnetic"}, "notes_on_the_results": {"notes": ["With 2% less and more volume (steps of 0.02 in ln V), and the shape and atoms relaxed, in the same magnetic order, the pressure changes by +1.67 and −1.52 GPa, which is a bulk modulus of 79.9 GPa.", "The integral of the spin density's size, which is 0.45 μB per atom, changes by −9.56% when squeezed and by +8.99% when stretched, so d ln m/d ln V is 4.64. The net moment changes by −0.061 and +0.082 μB per formula unit."]}, "run_times": {"this_property": ["r²SCAN relaxation in a fixed cell, 3 runs (19 atoms, 256 k-points, spin-polarised): from 36 s (3 steps) to 50 s (4 steps) on 16 vCPUs (AMD EPYC), summing to 2.0 min."]}}